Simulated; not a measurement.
{"formula": "Sc5Bi2As", "space_group": "Pnma", "property": "relaxed structure and formation energy", "method": {"name": "r²SCAN", "program": "dft", "known_error": "On compounds other than oxides and halides in our tests, it missed measured formation enthalpies by 0.06 eV per atom and volumes by 1.6% on average. Its competing phases and elements may have used any of our builds. Put on one zero, their energies agreed within 0.13 meV per atom in nine of ten, but about one magnetic run in fifty ended in another state."}, "notes": ["A learned potential took the relaxation's first steps, and DFT finished it. No distortion of lower symmetry was looked for, except any that an order of spins or orbitals brings, so the crystal may be unstable against one.", "The values with spin–orbit coupling rest on a further run, with no atom moved and the spins started along c. All the others leave it out. In our tests on four compounds of Pb, formation energies lay 0.12 eV per atom below measured enthalpies on average without the coupling, and 0.03 below with it.", "The hull is built from a list of measured and predicted phases of these elements, in the same method. Most of those were relaxed by a learned potential and then loosely by DFT, which in a few left the potential's cell as it was.", "In our tests the cohesive energies of 22 transition metals missed by 0.4 eV per atom on average, and a compound carries its elements' errors in proportion.", "Without spin–orbit coupling, which lowers free atoms of Tl, Pb, Bi and Po, the cohesive energy is too high.", "The states at the Fermi level are averaged over about 0.1 eV.", "A label such as Sc1 counts that element's sites, in the structure's order.", "Our list of phases has no other structure of this formula, so none was compared."], "caution": "Some of these results are doubtful; see the notes after them.", "values": {"formation_energy_eV_per_atom": -0.915, "energy_above_hull_meV_per_atom": 0, "cohesive_energy_eV_per_atom": 4.36, "band_gap_eV": 0.0, "states_at_fermi_level_per_eV_per_atom": 0.72, "unenhanced_sommerfeld_coefficient_mJ_per_K2_per_mol_of_atoms": 1.69, "density_g_per_cm3": 6.5, "volume_Å3_per_atom": 22.93, "magnetic_order": "ferromagnetic", "kind_of_order_is_decided_in_this_method": false, "net_moment_μB_per_formula_unit": 0.85, "formation_energy_with_spin_orbit_eV_per_atom": -0.893, "band_gap_with_spin_orbit_eV": 0.0, "states_at_fermi_level_with_spin_orbit_per_eV_per_atom": 0.71, "dimensions_of_bonding": 3, "is_polar": false, "nearest_neighbours_Å": {"Sc–As": 2.67, "Sc–Bi": 2.98}, "neighbours": {"Sc1": "1 As at 2.86 Å, 4 Bi at 2.98 Å and 7 Sc at 3.20 to 3.53 Å", "Sc2": "2 As at 2.67 and 3.60 Å, 4 Bi (2 at 2.99 and 2 at 3.07 Å) and 4 Sc (1 at 3.31, 1 at 3.44 and 2 at 3.47 Å)", "Sc3": "1 As at 2.69 Å, 4 Bi (2 at 3.04 and 2 at 3.05 Å) and 5 Sc (2 at 3.37, 2 at 3.48 and 1 at 3.53 Å)", "Sc4": "2 As at 2.78 and 2.79 Å (109° apart), 3 Bi (1 at 3.14, 1 at 3.24 and 1 at 3.27 Å) and 7 Sc at 3.20 to 3.48 Å", "Bi": "9 Sc at 2.98 to 3.27 Å", "As": "8 Sc (7 at 2.67 to 2.86 and 1 at 3.60 Å)"}, "lowest_mixture_of_other_formulas": [{"formula": "Sc2Bi", "space_group": "P4/nmm", "share_of_atoms": 0.75, "formation_energy_eV_per_atom": -0.66, "structure_is_by_analogy": true}, {"formula": "ScAs", "space_group": "Fm-3m", "share_of_atoms": 0.25, "formation_energy_eV_per_atom": -1.593, "structure_is_from": "the Materials Project"}], "energy_above_that_mixture_meV_per_atom": -22}, "structure": {"cell": {"a": 11.314, "b": 8.61, "c": 7.532}, "sites": [["Sc", "4c", 0.0019, 0.25, 0.0349], ["Sc", "4c", 0.209, 0.25, 0.3445], ["Sc", "4c", 0.2923, 0.25, 0.8622], ["Sc", "8d", 0.0615, 0.0579, 0.6829], ["Bi", "8d", 0.1739, 0.5101, 0.0713], ["As", "4c", 0.4773, 0.25, 0.0872]], "relaxed_in": "r²SCAN", "before_relaxation": {"source": "a guess, made by putting other elements into another crystal's structure, and relaxing or resizing it with learned potentials", "space_group": "Pnma", "cell": {"a": 11.315, "b": 8.637, "c": 7.536}, "sites": [["Sc", "4c", 0.0014, 0.25, 0.0346], ["Sc", "4c", 0.2106, 0.25, 0.3428], ["Sc", "4c", 0.296, 0.25, 0.8557], ["Sc", "8d", 0.0606, 0.0564, 0.6826], ["Bi", "8d", 0.1744, 0.5076, 0.0672], ["As", "4c", 0.4775, 0.25, 0.0906]]}}, "notes_on_the_results": {"notes": ["The formation energy is relative to hcp Sc (ferromagnetic in r²SCAN, unlike the real metal; the moments lower that metal by about 40 meV per Sc atom), rhombohedral Bi and black As (not its usual form).", "The relaxed crystal is itself among the listed phases, one built by analogy with a form of Sr₅Bi₂As.", "The magnetic order is undecided, since the lowest states are too close to rank with confidence. DFT often gives a metal weak moments that the real one lacks, so this one's may not be real."]}, "run_times": {"relaxation_and_ground_state": ["The learned potential PET-MAD, first guess at the structure, which DFT may not use (32 atoms): 17 s on 4 vCPUs (AMD EPYC).", "r²SCAN single point, 18 runs: from 21 s (32 atoms, 54 k-points, light settings) to 5.2 min (32 atoms, 54 k-points, spin-polarised, light settings) on 16 vCPUs, summing to 34 min.", "r²SCAN relaxation, 3 runs (32 atoms): from 43 s (72 k-points, 6 steps) to 3.9 min (72 k-points, spin-polarised, 5 steps) on 16 vCPUs (Intel Xeon), summing to 5.8 min.", "r²SCAN single point with band energies (32 atoms, 120 k-points, bands at 89 k-points, spin-polarised): 4.7 min on 16 vCPUs (Intel Xeon).", "r²SCAN single point with density of states (32 atoms, 36 k-points, 288-point k-mesh for the density of states, spin-polarised): 2.5 min on 16 vCPUs (Intel Xeon).", "r²SCAN+SOC single point with density of states (32 atoms, 36 k-points, 288-point k-mesh for the density of states): 9.1 min on 16 vCPUs (Intel Xeon).", "Together these used 15 vCPU-hours."]}}